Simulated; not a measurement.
{"formula": "V4Mo3Pd", "space_group": "P4/mmm", "property": "plasma frequency and Fermi velocity", "method": {"name": "r²SCAN", "program": "The DFT code and BoltzTraP2 26.3.1", "known_error": "In our tests on 28 metals, its plasma frequencies missed the measured ones by 13% in the median and were mostly too high, most of all in the magnets Fe and FeSn, at 1.7 and 2.6 times the measured."}, "notes": ["BoltzTraP2 interpolated the bands from 432 irreducible k-points. The sums over the Fermi surface are at 300 K, without spin–orbit coupling. The plasma frequency is Drude's, unscreened. All electrons are taken to have one mean free path λ, which isn't calculated. Correlations that make electrons heavier are left out."], "values": {"plasma_frequency_eV": 3.6, "rms_fermi_velocity_1e5_m_per_s": 3.23, "resistivity_times_mean_free_path_1e-16_ohm_m2": 13.7, "lowest_plasma_frequency_eV": 3.51, "highest_plasma_frequency_eV": 3.79, "resistivity_times_mean_free_path_along_best_axis_1e-16_ohm_m2": 11.8, "resistivity_times_mean_free_path_along_worst_axis_1e-16_ohm_m2": 14.9}, "structure": {"cell": {"a": 4.318, "c": 6.105}, "sites": [["V", "4i", 0, 0.5, 0.242], ["Mo", "1a", 0, 0, 0], ["Mo", "1b", 0, 0, 0.5], ["Mo", "1c", 0.5, 0.5, 0], ["Pd", "1d", 0.5, 0.5, 0.5]], "relaxed_in": "r²SCAN", "starting_structure": "a calculated one from the Alexandria database"}, "ground_state": {"method": "r²SCAN", "program": "dft", "energy_above_hull_meV_per_atom": 38, "magnetic_order": "none"}, "notes_on_the_results": {"notes": ["The plasma frequency is 3.51 eV in the ab plane and 3.79 along c, with a root mean square of 3.60. On their own k-mesh, these sums have 0.68 states per eV and atom at the Fermi level.", "The resistivity times λ is 14.9 × 10⁻¹⁶ Ω m² in the ab plane and 11.8 along c, with a harmonic mean of 13.7."]}, "run_times": {"this_property": ["r²SCAN single point with band energies, 2 runs (8 atoms, 392 k-points): 14 s (bands at 75 k-points) and 16 s (bands at 180 k-points) on 4 vCPUs (AMD EPYC).", "r²SCAN single point with band energies, 3 runs (8 atoms, 392 k-points): from 7 s (bands at 320 k-points) to 9 s (bands at 432 k-points) on 16 vCPUs (AMD EPYC), summing to 24 s.", "BoltzTraP2, band interpolation and Boltzmann transport, 3 runs (8 atoms, 8 bands): from 5 s (75 irreducible k-points) to 6 s (432 irreducible k-points) on 4 vCPUs (Intel Xeon), summing to 16 s.", "Together these used 9.5 vCPU-minutes."]}}